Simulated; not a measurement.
{"molecule": "AsH2(NCO)", "what": "The cross section and rate for the ionisation of (isocyanato)arsine by electrons, with its polarisability, in the gas", "formula": "CH2AsNO", "ligands": {"NCO": "isocyanato"}, "about": "Each species is calculated as one molecule in vacuum, in its lowest form found. Molecules are chosen to fill series, and some have never been made.", "series": ["The ions of MH2(NCO), in the gas", "The ions of As(NCO)X2, in the gas", "The ions of AsH2X, in the gas", "The ions of AsH₃₋ₙ(NCO)ₙ, in the gas"], "method": {"structure": "The lowest form found of the neutral, a singlet, from starts that the learned potential OrbMol-v2 proposed. It was relaxed in ωB97X-D3(BJ), in PySCF.", "cross_section": "The binary-encounter-Bethe (BEB) model of Kim and Rudd (Phys. Rev. A 50, 3954), a formula with no fitted constant, on the binding and kinetic energies of Hartree–Fock orbitals from PySCF 2.15.1. Those are in def2-TZVP. The level with the largest share (95%) of the orbital that ωB97X-D3(BJ)'s ion lacks is moved to ωB97M-V's vertical ionisation energy, as is any that lies above that, and the others keep Hartree–Fock's energies, which are often too deep. The rates depend strongly on those levels, so they're rougher than the peak. It's the total over all the ions that a collision gives, but leaves out excitation followed by autoionisation. Orbitals of like energies are listed together. Atoms beyond Ne have that basis uncontracted, and SBKJC core potentials, after Huo and Kim (Chem. Phys. Lett. 319, 576). Ionisation from those cores is left out.", "on_G₀W₀'s_levels": "The same sum, on ωB97X-D3(BJ)'s orbitals in that basis, with their binding energies from PySCF's G₀W₀ (density-fitted, by analytic continuation), and with no level moved. Each estimates a band of the photoelectron spectrum, without spin–orbit coupling, though beyond about 20 eV a real band often breaks up into satellites. Levels that DFT puts deeper than 40 eV only keep DFT's energies, and are marked so. A level's make-up is Löwdin's, in the free atoms' orbitals.", "dipole_and_polarisability": "ωB97M-V without its VV10 term, in PySCF, with all electrons in x2c-TZVPPall and diffuse functions. The polarisability is the electronic part alone, from the dipole in small static fields."}, "checks_against_measurements": ["On 13 measured peak cross sections of main-group molecules (etchants, CO2 and halides of Si, Ga, Ge and Sn), BEB on Hartree–Fock's levels is off by a mean of 1.54 Å² (20.6%), and it misses the limits that were set beforehand (20% in values, 50% in their differences, and 85% of those with the right sign). Its mean signed error is -9.8%, and its largest is 3.71 Å². Its differences between related molecules are 38% off, and 10 of the 11 that are clearly not zero have the right sign. On those 13, BEB on G₀W₀'s levels is off by 22.7%, and misses the limits too. On 7 more (alcohols, oxides of nitrogen and C2H2), which are too few to judge, the two are off by 12.5% and 20.6%, or 16.1% and 19.5% with a rough value for SiMe4.", "The rates, and the cross sections away from the peak, aren't checked.", "On 240 measured photoelectron bands up to 20 eV, of 50 small closed-shell molecules with no metal (matched in order), G₀W₀ is off by a mean of 0.24 eV (1.6%) and at most 1.0 eV, which passes the limit of 3% that was set beforehand. On 58 measured first bands of closed shells, many with heavy atoms, G₀W₀ is off by a mean of 0.15 eV (1.3%) and at most 0.5 eV, which passes the limit of 3% that was set beforehand. Radicals' aren't checked.", "On 16 measured polarisabilities (of hydrides, halides, three metallocenes and OsO4), ωB97M-V is off by a mean of 0.31 Å³ (3.6%), which passes the limit of 6% that was set beforehand, as do its trends. It had no case like this one, so this counts as unchecked."], "vertical_ionisation_energy_eV": {"ωB97M-V": 10.04, "PBE0-D3(BJ)": 9.92, "r²SCAN-D4": 9.83, "B2GP-PLYP-D3(BJ)": 10.04, "CCSD(T)": 10.12}, "Hartree–Fock_orbitals_[binding_eV,kinetic_eV,electrons]": [[10.4, 26.2, 2, "moved to the ionisation energy"], [11.8, 45.3, 2], [13.5, 39.4, 2], [14.5, 21.6, 2], [17.5, 45.1, 4], [17.7, 40.0, 2], [19.9, 68.7, 2], [24.3, 21.8, 2], [34.0, 57.4, 2], [39.7, 75.0, 2], [310.1, 435.9, 2], [424.0, 601.8, 2], [560.7, 794.4, 2]], "BEB_cross_section_Å²": {"12 eV": 0.307, "15 eV": 1.06, "20 eV": 2.68, "30 eV": 5.35, "50 eV": 7.63, "70 eV": 8.21, "100 eV": 8.09, "200 eV": 6.54, "500 eV": 3.89, "1000 eV": 2.38}, "its_peak": {"eV": 78, "Å²": 8.24}, "BEB_rate_coefficient_for_Maxwellian_electrons_m³_per_s": {"kT = 2 eV": {"value": 1.7e-16, "with_the_methods'_highest_and_lowest_ionisation_energies": [1.7e-16, 1.9e-16]}, "kT = 3 eV": {"value": 1.5e-15, "with_the_methods'_highest_and_lowest_ionisation_energies": [1.4e-15, 1.6e-15]}, "kT = 5 eV": {"value": 9.9e-15, "with_the_methods'_highest_and_lowest_ionisation_energies": [9.8e-15, 1e-14]}, "kT = 10 eV": {"value": 5.3e-14, "with_the_methods'_highest_and_lowest_ionisation_energies": [5.3e-14, 5.5e-14]}}, "on_G₀W₀'s_levels": {"G₀W₀_levels_[binding_eV,kinetic_eV,electrons,make-up]": [[10.2, 31.9, 2, "40% As 4p, 24% N 2p"], [11.0, 49.7, 2, "50% N 2p, 33% O 2p"], [12.6, 37.6, 2, "29% O 2p, 28% N 2p"], [13.9, 21.3, 2, "42% H 1s, 40% As 4p"], [15.6, 47.5, 2, "31% N 2p, 23% O 2p"], [16.1, 42.6, 4, "32% O 2p, 30% C 2p"], [17.5, 67.4, 2, "56% O 2p, 20% O 2s"], [21.8, 20.7, 2, "49% As 4s, 25% N 2p"], [28.9, 58.3, 2, "46% N 2s, 26% C 2p"], [33.8, 76.1, 2, "55% O 2s"], [283.2, 435.2, 2, "99% C 1s", "DFT's"], [392.7, 601.3, 2, "100% N 1s", "DFT's"], [524.1, 793.7, 2, "100% O 1s", "DFT's"]], "BEB_cross_section_Å²": {"12 eV": 0.307, "15 eV": 1.16, "20 eV": 3.11, "30 eV": 6.03, "50 eV": 8.5, "70 eV": 9.09, "100 eV": 8.92, "200 eV": 7.18, "500 eV": 4.26, "1000 eV": 2.59}, "its_peak": {"eV": 77, "Å²": 9.12}, "BEB_rate_coefficient_for_Maxwellian_electrons_m³_per_s": {"kT = 2 eV": 1.8e-16, "kT = 3 eV": 1.6e-15, "kT = 5 eV": 1.1e-14, "kT = 10 eV": 6e-14}, "agreement": "Its first level, at 10.20 eV, is 2% above ωB97M-V's vertical ionisation energy. Its peak is 11% above that on Hartree–Fock's levels, and its rate at kT = 3 eV is 10% above theirs."}, "in_ωB97M-V": {"dipole_moment_D": 2.84, "mean_polarisability_Å³": 8.02}, "atoms_in_ωB97X-D3(BJ)_Å": "As 0.000 0.000 0.000; H 0.517 0.631 1.281; H 1.411 -0.207 -0.522; O -1.981 2.590 -2.171; C -1.156 2.069 -1.529; N -0.252 1.612 -0.878", "run_times": ["ωB97X-D3(BJ) relaxations of a neutral species, with its vibrations, and its single points in four functionals and with spin–orbit coupling, and its ions at that structure, its Hartree–Fock orbitals and its dipole in small fields, in PySCF (6 atoms): 276 s on 4 vCPUs (Intel Xeon).", "ωB97X-D3(BJ) single points of a neutral and its cation, with the neutral's Hartree–Fock orbitals and G0W0 levels, in PySCF (6 atoms): 32 s on 4 vCPUs (AMD EPYC)."]}